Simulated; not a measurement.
{"film": "amorphous In–Ga–Zn oxide (In:Ga:Zn = 5:1:6)", "defect": "one H in an oxygen vacancy", "method": "Plane-wave PAW DFT in VASP 6.6.1, with the potentials In_d, Ga_d_GW, Zn, O and H, at 450 eV, in a periodic amorphous cell of about 72 metal atoms, made self-consistent at the one k-point (¼, ¼, ¼). Each run begins with a rough one in PBEsol, which in a charged cell gives a BRMIX warning, as it starts from neutral atoms. Every run is a single point at a structure that r²SCAN relaxed in our DFT code, in a cell that a learned potential had quenched. A defect's structure is a minimum from a search about one site. It needn't be the lowest there, nor its charge the stable one. The cell has one defect for about 100 O, and a uniform background cancels any charge. Its O are matched to the perfect film's by the least movement, which also names any vacant site, and a distance from the defect is from the nearest of that site and its H. r²SCAN and LAK are meta-GGAs, and HSE06 is a screened hybrid. A quadrupole coupling, as NMR sees it, is C_Q = eQV_zz/h, where V_zz is the largest principal value in size of the electric field gradient at the nucleus, with the atoms at rest and no spin. η is that tensor's asymmetry, from 0 to 1, and near 1 the sign of C_Q means little. Q is 2.85783 for ²H, −25.58 for ¹⁷O, 772 for ¹¹⁵In, 107 for ⁷¹Ga and 122 for ⁶⁷Zn, in mb (Pyykkö, Mol. Phys. 116, 1328, 2018), the last good to 8%. The cores are frozen, so their polarisation is left out. The atoms described are any H, any hydroxyl's O, the nearest metal to any H on metal and, where electrons are trapped, the nearby metal or pair of metals whose spheres gain most s electrons in r²SCAN. Beside an H, those must also match the metals that hold the electrons in our DFT code. If that leaves no O or no metal, the most changed one is added, which is that within 4 Å whose 1s level the defect moves most, up or down. In, Ga and Zn count as bonded to O within 2.65, 2.35 and 2.5 Å, and to H within 2.45, 2.2 and 2.25, and H to O within 1.3.", "film's_making": "The film is modelled by 7 cubic, periodic and stoichiometric cells of 162 atoms, with no surface and no hydrogen of their own. A learned potential cooled each from a melt, at 10 K/ps from 1,900 to 700 K, at no pressure. 1 more of this film's cells was dropped for beginning to crystallise. r²SCAN relaxed the cells to zero pressure, though a cube keeps a shear stress of about 1 GPa, and aged them: it put a vacancy (neutral, and +2) or a proton at each O, or a hydride beside each metal atom, relaxed, undid that and relaxed again, and kept any form that was over 0.04 eV lower with no O–O or metal–metal bond. A wider search can still find lower ones. A sputtered or ALD film isn't made so, and its structure may differ.", "known_errors": "Against PySCF's r²SCAN with all electrons in 11 small molecules, the gradients at In, Ga and Zn were on average 10 to 12% too small with the usual potentials, and 2 to 4% with semicore ones, which free the next s and p shells. With either they were about 4% too small at O, and 3% too large at H. In four cells of amorphous InGaZnO₄, semicore potentials raised In's by 10%, Ga's by 9% and Zn's by 4%. No value here is corrected for that. In five defects' cells with the usual potentials, a cutoff of 600 eV or four k-points moved an element's in r²SCAN by under 1% on average. No larger cell was tried, and no second code has repeated a film.", "lab_check": "Against seven measured couplings of Zn, Ga and O in crystalline oxides and hydroxides, r²SCAN's median miss was 20%, which misses our bar of 15%, LAK's 20% and HSE06's 18%. r²SCAN's were 20 to 26% too small at three Ga, 43% at the one Zn, and up to 17% too large at three O. With semicore potentials, which we tried afterwards, its median miss was 18%. We found none at In or H, or in a film.", "series": "Quadrupole couplings: single H atoms in oxygen vacancies in amorphous In–Ga–Zn oxide (In:Ga:Zn = 5:1:6)", "cell": {"name": "cell 2, site 109", "atoms_with_no_defect": "In30 Ga6 Zn36 O90", "side_Å": 12.76, "film's_density_g/cm³": 6.14}, "charge": "+1", "hydrogen_is": "H on metal", "metals_about_the_vacant_site_in_the_perfect_film": "InGaZn2", "atoms_within_4_Å_of_the_defect_or_described_below,_by_their_numbers_in_this_cell,_xyz_in_Å": "the vacant site: -0.16 0.30 0.20; H 161: 0.00 0.00 0.00; Zn 42: -0.98 -0.29 -1.42; In 29: 1.76 0.66 0.21; O 109: -1.86 1.46 -1.54; O 139: -2.19 1.82 1.46; O 115: 2.02 -0.99 1.73; Ga 31: -1.85 2.61 -0.13; O 116: 1.65 1.72 -1.68; O 120: 2.62 -0.83 -1.15; O 89: -1.36 -2.23 -1.72; O 151: -0.20 3.45 -0.06; O 141: 0.03 -0.44 -3.15; O 130: 1.76 2.33 1.79; Zn 68: 1.00 -0.70 3.30; Zn 36: 1.91 0.16 -2.91; Zn 46: -0.60 -3.41 -0.44; Zn 52: 0.29 3.08 -1.97; Zn 54: 2.10 -2.75 -1.43; O 138: 1.21 -3.56 0.07; O 74: -1.55 -3.23 1.17; Zn 66: 1.64 -3.08 1.88", "about_this_form": ["The film doesn't go back once this defect is undone, so its changes include a lasting rearrangement."], "nuclei": [{"nucleus": "²H of atom 161", "is": "an H on metal", "neighbours_(and_how_many_O_each_metal_has)": "Zn at 1.75 Å (3 O), In at 1.89 Å (5 O); nearest O at 2.82 and 2.84 Å", "C_Q_MHz": {"r²SCAN": 0.055, "LAK": 0.057, "HSE06": 0.058}, "η": {"r²SCAN": 0.28, "LAK": 0.27, "HSE06": 0.28}}, {"nucleus": "¹⁷O of atom 74", "is": "the most changed O within 4 Å", "neighbours_(and_how_many_O_each_metal_has)": "Zn at 1.88 Å (4 O), In at 2.02 Å (5 O), In at 2.12 Å (6 O)", "from_the_defect_Å": 3.77, "in_the_perfect_film": "Zn at 1.97 Å (4 O), Zn at 1.97 Å (4 O), In at 2.08 Å (5 O), Zn at 2.19 Å (5 O)", "moved_from_there_Å": 1.4, "in_the_perfect_film_in_r²SCAN": {"C_Q_MHz": 2.81, "η": 0.71}, "C_Q_MHz": {"r²SCAN": 4.19, "LAK": 3.79, "HSE06": 4.51}, "η": {"r²SCAN": 0.91, "LAK": 0.94, "HSE06": 0.89}}, {"nucleus": "⁶⁷Zn of atom 42", "is": "the nearest metal to an H on metal", "neighbours": "O at 1.96, 1.99 and 2.01 Å; H at 1.75 Å; nearest metal Zn at 3.23 Å", "from_the_defect_Å": 1.75, "in_the_perfect_film": "O at 1.94, 1.95, 1.99 and 2.12 Å; nearest metal Ga at 2.79 Å", "moved_from_there_Å": 0.21, "in_the_perfect_film_in_r²SCAN": {"C_Q_MHz": 27.7, "η": 0.98}, "C_Q_MHz": {"r²SCAN": -20.4, "LAK": -20.6, "HSE06": -21.3}, "η": {"r²SCAN": 0.69, "LAK": 0.69, "HSE06": 0.64}}], "other_atoms_within_4_Å": {"columns": "the atom (and its neighbours), its distance from the defect in Å, C_Q in MHz in the perfect film in r²SCAN, the same here in r²SCAN, LAK and HSE06, and η here in r²SCAN", "rows": ["In 29 (5 O and 1 H, was 6 O) 1.89 -110 -99 -99 -104 0.87", "O 109 (GaZn2) 2.70 2.29 -3.68 -3.55 -3.82 0.78", "O 139 (InGaZn) 2.83 3.19 3.34 3.18 3.43 0.47", "O 115 (InGaZn2) 2.84 4.52 1.65 1.52 1.76 0.72", "Ga 31 (4 O) 2.88 19.1 22.5 22.5 23.4 0.55", "O 116 (InZn3) 2.92 -1.20 -0.66 -0.65 0.73 0.99", "O 120 (InGaZn2) 2.98 -2.91 -2.94 -2.89 -3.03 0.92", "O 89 (InZn3) 3.12 -1.39 -1.23 -1.23 -1.19 0.25", "O 151 (InGaZn2) 3.17 -2.88 2.77 2.62 2.83 0.89", "O 141 (In2Zn2) 3.18 -2.34 -1.41 -1.40 -1.41 0.91", "O 130 (In3Zn) 3.21 2.14 2.31 2.22 -2.44 0.99", "Zn 68 (3 O, was 4 O) 3.45 16.6 51.8 52.7 52.7 0.59", "Zn 36 (5 O) 3.49 10.2 13.8 14.2 14.1 0.66", "Zn 46 (4 O) 3.50 -23.2 25.9 26.3 26.6 0.35", "Zn 52 (4 O) 3.56 33.9 33.9 34.7 34.1 0.22", "Zn 54 (4 O) 3.75 21.3 18.4 18.9 18.8 0.42", "O 138 (Zn4) 3.76 -1.72 -1.96 -1.87 -1.99 0.42", "Zn 66 (4 O, was 5 O) 3.97 17.1 26.0 26.5 26.3 0.80"]}, "run_times": ["r²SCAN ground state, with core levels and field gradients, in VASP, 2 runs (162 atoms): 353 to 599 s each on 16 vCPUs (AMD EPYC).", "LAK ground state, with core levels and field gradients, in VASP (162 atoms): 907 s on 16 vCPUs (AMD EPYC).", "HSE06 ground state, with core levels and field gradients, in VASP (162 atoms): 1,999 s on 16 vCPUs (Intel Xeon)."]}